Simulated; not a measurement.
{"material": "A free film of monoclinic (P2₁/c) HfO2 with (001) faces, 6 layers of cations thick, at its crystal's own lattice, with 2 × (HF taken up) on each face of the cell", "series": ["A free film of monoclinic (P2₁/c) HfO2 with (001) faces, 6 layers of cations thick, at its crystal's own lattice, with both faces ended alike. What changes is the ending.", "A free film of monoclinic (P2₁/c) HfO2 with (001) faces, 6 layers of cations thick, at its crystal's own lattice, with n × (HF taken up) on each face of the cell. What changes is the number n.", "A free film of a compound in the phase monoclinic (P2₁/c) with (001) faces, 6 layers of cations thick, at its crystal's own lattice, with 2 × (HF taken up) on each face of the cell. What changes is the compound.", "A free film of HfO2 with faces that come from the fluorite cube's {100}, 6 layers of cations thick, at its crystal's own lattice, with 2 × (HF taken up) on each face of the cell. What changes is the phase and its face."], "method": "Plane-wave PAW DFT in VASP 6.6.1, with static nuclei and a 600 eV cutoff, on a neutral periodic film of Hf12O24F4H4 with 14 Å of vacuum and a dipole correction. It was cut from the crystal's r²SCAN+rVV10 structure (indexed on a cell of 5.087, 5.183 and 5.249 Å at 90.0°, 99.3° and 90.0°), with a face of 5.087 × 5.183 Å at 90.0°. Energies are on a 2×2 k-mesh that is shifted off Γ. Levels are on a 2×2 one with Γ, which can miss a band's edge, and so are HSE06's energies, as differences from r²SCAN+rVV10's. One-shot HSE06 is HSE06's energy and levels on r²SCAN+rVV10's orbitals, without self-consistency. There is no vibrational energy, substrate or electrode. The learned potential PET-MAD, with an electrostatic term of ours, relaxed 483 arrangements of a face on 1 cut of the crystal, with the inside held, and then 45 whole films. It also relaxed 8 starts made from the forms that like films take at another thickness or strain, in a smaller cell or in a like compound. With steps from PET-MAD, r²SCAN+rVV10 relaxed 3 structures, and this is the lowest that keeps the phase. The others ended +0.01 and +0.10 eV from it. No larger cell was searched, and no other phase unless this film or a like one fell into it. Every atom was free, with no symmetry. The other functionals' values are single points on that structure and on its crystal's. By our own marks, a film keeps its phase if at most a twentieth of its middle layers' bonds break, as few are new, and as vectors they lie within 0.42 Å of the crystal's on average. A bond that moves by over 1.2 Å counts as broken.", "known_errors": ["We have no measured energy for this sort of ending.", "The crystals' ionisation energies in HSE06, one-shot or self-consistent, against 9 from photoemission on oxides and GaN: 7% off on average (our mark is 10%), and 3 are too large in size; the changes between them are 71% off (mark 50%), and 24 of 27 go the right way. This missed our marks.", "A search with twice the effort, from another seed, found a lower form, by over 0.02 J/m², in 3 of 34 films with an ending or moved ions that keep their phase. The largest gain was 0.09 J/m², or 8% of their mean surface energy.", "The records give the forms so found, but a film with no such start may have missed as much.", "With hydrogen on the faces, the levels depend on which of several nearly tied arrangements is lowest. In 33 of our first 94 watered films with several forms, those within 0.1 eV of each other differed by over 0.5 eV in the vacuum's step, and by up to 1.9 eV, or 30% of an ionisation energy.", "In PBEsol, Quantum ESPRESSO's energies for each area differ from VASP's by 1.1% on average, in 82 of our bare films.", "On average over the 348 of our bare HfO2 films that had both, one-shot HSE06 differs from self-consistent HSE06 by 0.3% in the energy for each area, +0.05 eV (+0.6%) in the ionisation energy and +0.13 eV (+2.5%) in the gap.", "Another code, our DFT code, with its own PAW files, puts the polar, antipolar and tetragonal crystals' r²SCAN+rVV10 energies over the monoclinic's within 2.1 meV per cation of VASP's, and within 3.5%."], "thickness_at_the_crystal's_density_nm": 1.55, "r²SCAN+rVV10_phase": "Of the 42 bonds that its middle has as cut, it has broken 0, and it has made 0 new. As vectors they lie 0.01 Å from the crystal's. The coordination there is 6.8. So it keeps its phase.", "energies": {"about": "The film's energy over that of its crystal and the gases, for the area of its two faces, so it's their mean. The cell takes up 4 HF, as free molecules at 0 K.", "surface_energy_J_per_m2": {"r²SCAN+rVV10": -0.692, "r²SCAN": -0.791, "PBEsol": -0.693, "LDA": -0.912, "one-shot HSE06": -0.678, "HSE06": -0.683}, "the_compound's_usual_phase": "monoclinic (P2₁/c)", "the_film's_energy_over_that_phase's_crystal_and_the_gases_meV_per_cation": {"r²SCAN+rVV10": -189.8, "r²SCAN": -216.9, "PBEsol": -189.9, "LDA": -250.1, "one-shot HSE06": -185.9, "HSE06": -187.2}, "coverage": "7.59 × (HF taken up) per nm²", "energy_of_the_change_from_the_bare_film_eV": {"for": "each (HF taken up)", "r²SCAN+rVV10": -2.242, "r²SCAN": -2.105, "PBEsol": -1.968, "LDA": -2.386, "one-shot HSE06": -1.888, "HSE06": -1.888, "methods_agree_on_the_sign": "yes"}}, "r²SCAN+rVV10_stress": {"about": "The film's stress beyond its crystal's, as the mean of its two faces. It's positive where a face would shrink, and x is along the cell's first axis.", "surface_stress_N_per_m": {"xx": -0.95, "yy": -0.93, "xy": -1.17}}, "levels_eV": {"the_top's_vacuum_over_the_bottom's": {"r²SCAN+rVV10": -0.58, "r²SCAN": -0.58, "PBEsol": -0.55, "LDA": -0.55, "HSE06": -0.6}, "about_the_edges": "Against the vacuum beside each face. The film's own edges are its last filled and first empty levels, wherever in the film they lie. The crystal's edges are those of the bulk, placed by the mean potential at the middle layers' cations, so they leave out surface states and confinement.", "the_film's_own_edges": {"r²SCAN+rVV10": {"top": {"ionisation_energy": 7.42, "electron_affinity": 2.76}, "bottom": {"ionisation_energy": 8.0, "electron_affinity": 3.34}, "gap": 4.66}, "one-shot HSE06": {"top": {"ionisation_energy": 8.17, "electron_affinity": 2.29}, "bottom": {"ionisation_energy": 8.74, "electron_affinity": 2.87}, "gap": 5.87}, "HSE06": {"top": {"ionisation_energy": 8.2, "electron_affinity": 2.43}, "bottom": {"ionisation_energy": 8.8, "electron_affinity": 3.02}, "gap": 5.78}}, "the_crystal's_edges": {"r²SCAN+rVV10": {"top": {"ionisation_energy": 7.35, "electron_affinity": 2.79}, "bottom": {"ionisation_energy": 7.92, "electron_affinity": 3.37}, "gap": 4.55}, "one-shot HSE06": {"top": {"ionisation_energy": 8.09, "electron_affinity": 2.33}, "bottom": {"ionisation_energy": 8.66, "electron_affinity": 2.9}, "gap": 5.76}, "HSE06": {"top": {"ionisation_energy": 8.12, "electron_affinity": 2.46}, "bottom": {"ionisation_energy": 8.72, "electron_affinity": 3.06}, "gap": 5.66}}, "change_in_the_crystal's_ionisation_energy_from_the_bare_film_as_the_faces'_mean": {"r²SCAN+rVV10": -0.14, "one-shot HSE06": -0.15, "HSE06": -0.08, "methods_agree_on_the_sign": "yes"}}, "r²SCAN+rVV10_structure": {"about": "Coordinations are Hoppe's effective ones, with their weighted bond lengths. An anion's charge is Bader's, with its hydrogens'. A face's anions are those down to 1.2 Å under its outer layer of cations.", "space_group_within_0.05_A": "P1", "its_cut_leaves_two_like_faces": true, "the_crystal": {"coordination": 6.8, "bond_A": 2.125, "bader_charge_e": 2.65, "anions": ["4 O on 3 cations at 2.08 Å, -1.30 e", "4 O on 4 cations at 2.19 Å, -1.35 e"]}, "layers_of_cations_from_the_top": {"coordination": [6.8, 6.8, 6.8, 6.8, 6.8, 6.8], "bond_A": [2.102, 2.126, 2.125, 2.125, 2.126, 2.103], "bader_charge_e": [2.71, 2.65, 2.65, 2.65, 2.65, 2.7]}, "spacings_between_them_A": [2.615, 2.585, 2.591, 2.593, 2.61], "their_changes_from_the_crystal's_percent": [1.0, -0.2, 0.0, 0.1, 0.8], "each_face's_anions_and_any_foreign_ones_inside": {"top": ["1 F on 1 cation at 1.98 Å, -0.74 e", "1 F on 2 cations at 2.08 Å, -0.77 e", "1 O on 3 cations at 2.09 Å, -1.30 e", "2 OH on 2 cations at 2.12 Å, -0.64 e"], "bottom": ["1 F on 1 cation at 1.96 Å, -0.73 e", "1 F on 2 cations at 2.14 Å, -0.76 e", "1 O on 3 cations at 2.07 Å, -1.29 e", "2 OH on 2 cations at 2.10 Å, -0.63 e"]}, "cell_A": [[5.087, 0.0, 0.0], [0.0, 5.183, 0.0], [0.0, 0.0, 31.2]], "fractional_positions": {"H": "0.4112 0.3407 0.7749; 0.1016 0.8445 0.7584; 0.1523 0.9255 0.2530; 0.8626 0.2935 0.2265", "F": "0.7491 0.8815 0.7722; 0.9262 0.1595 0.7134; 0.7772 0.7263 0.2523; 0.4624 0.1380 0.2251", "O": "0.3974 0.2806 0.7459; 0.2479 0.7619 0.7436; 0.8075 0.6555 0.6933; 0.4625 0.2306 0.6680; 0.3628 0.7518 0.6628; 0.0209 0.3490 0.6370; 0.8949 0.8447 0.6101; 0.5499 0.2588 0.5853; 0.4482 0.7405 0.5798; 0.1020 0.1545 0.5552; 0.9802 0.6556 0.5269; 0.6333 0.2398 0.5025; 0.5321 0.7574 0.4966; 0.1841 0.3408 0.4726; 0.0658 0.8397 0.4435; 0.7179 0.2576 0.4194; 0.6167 0.7401 0.4136; 0.2669 0.1597 0.3898; 0.1533 0.6609 0.3600; 0.8056 0.2422 0.3361; 0.7005 0.7609 0.3307; 0.3528 0.3356 0.3070; 0.2374 0.8323 0.2762; 0.9086 0.2456 0.2555", "Hf": "0.5736 0.9516 0.7169; 0.1608 0.4703 0.6987; 0.6739 0.5392 0.6311; 0.2418 0.0408 0.6168; 0.7567 0.9577 0.5481; 0.3250 0.4575 0.5341; 0.8404 0.5402 0.4651; 0.4086 0.0407 0.4510; 0.9241 0.9574 0.3820; 0.4943 0.4572 0.3679; 0.0081 0.5359 0.2997; 0.5843 0.0473 0.2829"}}, "run_times": ["a crystal's r²SCAN+rVV10 relaxation in VASP, with steps from PET-MAD (12 atoms): 473 s on 16 vCPUs (AMD EPYC).", "a search of the faces with the learned potential PET-MAD, 5 runs (36 to 44 atoms): 132 to 231 s each on 16 vCPUs (AMD EPYC, Intel Xeon).", "a film's r²SCAN+rVV10 relaxation in VASP, with steps from PET-MAD, 4 runs (36 to 44 atoms): 607 to 897 s each on 16 vCPUs (AMD EPYC).", "relaxations with the learned potential PET-MAD, 4 runs (36 to 44 atoms): 27 to 42 s each on 8 vCPUs (AMD EPYC, Intel Xeon).", "a film's single points in VASP, in r²SCAN+rVV10, r²SCAN, PBEsol and the LDA, with Bader's charges by critic2, 2 runs (36 to 44 atoms): 559 to 663 s each on 16 vCPUs (AMD EPYC).", "a film's one-shot HSE06 single point in VASP, after one in r²SCAN+rVV10, 2 runs (36 to 44 atoms): 265 to 463 s each on 16 vCPUs (AMD EPYC).", "a film's HSE06 single point in VASP, after one in r²SCAN+rVV10, 2 runs (36 to 44 atoms): 1,629 to 1,890 s each on 32 vCPUs (AMD EPYC, Intel Xeon).", "a crystal's single points in VASP, in r²SCAN+rVV10, r²SCAN, PBEsol and the LDA, with Bader's charges by critic2 (12 atoms): 188 s on 8 vCPUs (AMD EPYC).", "a crystal's one-shot HSE06 single point in VASP, after one in r²SCAN+rVV10, 2 runs (12 atoms): 135 to 137 s each on 8 vCPUs (AMD EPYC).", "a crystal's HSE06 single point in VASP, after one in r²SCAN+rVV10 (12 atoms): 495 s on 16 vCPUs (AMD EPYC).", "a crystal's single points in VASP, in r²SCAN+rVV10, r²SCAN, PBEsol and the LDA, with Bader's charges by critic2 (12 atoms): 176 s on 16 vCPUs (AMD EPYC).", "a crystal's HSE06 single point in VASP, after one in r²SCAN+rVV10 (12 atoms): 583 s on 32 vCPUs (AMD EPYC).", "a film's r²SCAN+rVV10 single point in VASP, as a triplet (36 atoms): 934 s on 16 vCPUs (AMD EPYC).", "a molecule's r²SCAN+rVV10 relaxation in VASP, and its single points in the other functionals (2 atoms): 496 s on 16 vCPUs (AMD EPYC)."]}